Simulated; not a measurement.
{"material": "monolayer HfS₂ on NbS₂", "family": "contacts to monolayer semiconductors", "design": {"channel": "HfS2", "contact": "NbS2", "face": null}, "system": "monolayer HfS₂ on NbS₂", "channel": "HfS₂", "contact": "NbS₂", "contact_structure": "2H", "contact_face": "(0001)", "method": "One unstrained sheet on a slab of the contact, relaxed in r²SCAN+rVV10 by our DFT code, with 0.1 eV of Gaussian smearing, from a structure that the learned potential PET-MAD had chosen and relaxed. The free sheet's HSE06 band edges, with spin–orbit shifts from r²SCAN in VASP, are placed by the electrostatic potential at the sheet's innermost atoms. The values are the cells' weighted mean.", "check_against_measurements": {"summary": "Against published spectra of 18 monolayers on clean conductors (such as those of Bruix et al.), hole barriers were 0.20 eV off (root mean square, and 0.64 at worst), and the change from one channel to another 0.13 eV off, while three monolayer transistors' electron barriers (Xing et al. and Liu et al.) were 0.16 to 0.63 eV under the calculated ones. The change from one contact to another is much less sure: in those spectra it was 0.23 eV off, no better than predicting no change (0.20), and in devices, mostly of thicker flakes that were calculated as one sheet, it was 0.34 eV off against 0.42, a gain that rests on one laboratory's series, with only 5 of 14 large calculated changes measured at half their size or more. One more measured contact gave no result, as its relaxation didn't settle. A later comparison, with one spectrum each of MoSSe, WSSe, PtTe₂, phosphorene, arsenene and PbI₂ (such as that of Sakano et al.), was worse: their hole barriers were 0.38 eV off (0.73 for phosphorene), and a change of channel 0.41 eV, against 0.73 for predicting none. Beyond those, only the dichalcogenides of Mo and W, PtSe₂, InSe and GaSe were compared. The other properties, the metallic compounds and most of the other contacts weren't.", "properties": {"electron barrier": {"bar": "missed, with an error of 0.23 eV in a change of contact in spectra, against 0.20 for predicting no change, though it met the bar in devices and, over all the spectra, for a change of channel", "least_change_taken_as_resolved": "0.45 eV"}, "hole barrier": {"bar": "missed, with an error of 0.23 eV in a change of contact in spectra, against 0.20 for predicting no change, though it met the bar in devices and, over all the spectra, for a change of channel", "least_change_taken_as_resolved": "0.45 eV"}}, "failed": {"a barrier's change between two contacts, against spectra": "an error in a change of 0.23 eV, against a bar of 0.40 and 0.20 for predicting no change, though it beat that against devices"}}, "limits": "This is an ideal, clean and static contact to an undoped sheet, unlike a metal that is evaporated straight onto one. The free sheet's edges are moved rigidly, which leaves out the contact's screening of the gap and the mixing of their states. Barriers read from transistors can be far lower. Only pure Fe, Co and Ni have spin, and no charge density wave is looked for. The sheet can shift one thin slab's work function by up to about 0.3 eV.", "definitions": "The electron barrier is the sheet's conduction edge less the Fermi level, and the hole barrier the Fermi level less its valence edge. The spacing is between the two facing planes of atoms. The work of separation parts the two without letting either relax.", "free_sheet": {"structure": "1T", "lattice_A": [3.633, 3.633], "ionisation_energy_eV": 6.946, "electron_affinity_eV": 4.893}, "values": {"electron_barrier_eV": 1.284, "hole_barrier_eV": 0.769, "work_function_of_slab_underside_eV": 6.291, "vacuum_level_change_on_adding_sheet_eV": -0.122, "rigid_work_of_separation_J_per_m2": 0.258, "spacing_between_outer_planes_A": 3.265}, "cells": [{"contact_thickness": "2 layers", "contact_strains": [-0.0014, -0.0014], "area_A2": 182.91, "weight": 1, "values": {"electron_barrier_eV": 1.284, "hole_barrier_eV": 0.769, "work_function_of_slab_underside_eV": 6.291, "vacuum_level_change_on_adding_sheet_eV": -0.122, "rigid_work_of_separation_J_per_m2": 0.258, "spacing_between_outer_planes_A": 3.265}, "largest_force_eV_per_A": 0.037, "structure_from_learned_potential": {"cell_A": [[14.533, 0.0, 0.0], [-7.266, 12.586, 0.0], [0.0, 0.0, 29.399]], "symbols": ["Hf", "S", "S", "Hf", "S", "S", "Hf", "S", "S", "Hf", "S", "S", "Hf", "S", "S", "Hf", "S", "S", "Hf", "S", "S", "Hf", "S", "S", "Hf", "S", "S", "Hf", "S", "S", "Hf", "S", "S", "Hf", "S", "S", "Hf", "S", "S", "Hf", "S", "S", "Hf", "S", "S", "Hf", "S", "S", "S", "S", "S", "S", "S", "S", "S", "S", "S", "S", "S", "S", "S", "S", "S", "S", "S", "S", "S", "Nb", "Nb", "Nb", "Nb", "Nb", "Nb", "Nb", "Nb", "Nb", "Nb", "Nb", "Nb", "Nb", "Nb", "Nb", "Nb", "Nb", "Nb", "Nb", "S", "S", "S", "S", "S", "S", "S", "S", "S", "S", "S", "S", "S", "S", "S", "S", "S", "S", "S", "S", "S", "S", "S", "S", "S", "S", "S", "S", "S", "S", "S", "S", "S", "S", "S", "S", "S", "S", "Nb", "Nb", "Nb", "Nb", "Nb", "Nb", "Nb", "Nb", "Nb", "Nb", "Nb", "Nb", "Nb", "Nb", "Nb", "Nb", "Nb", "Nb", "Nb", "S", "S", "S", "S", "S", "S", "S", "S", "S", "S", "S", "S", "S", "S", "S", "S", "S", "S", "S"], "positions_A": [[0.483, 0.207, 20.966], [0.487, 2.311, 22.397], [2.299, 1.248, 19.532], [-1.331, 3.353, 20.964], [-1.33, 5.457, 22.395], [0.484, 4.404, 19.521], [-3.151, 6.503, 20.961], [-3.156, 8.604, 22.394], [-1.337, 7.558, 19.529], [-4.967, 9.648, 20.945], [-4.964, 11.742, 22.394], [-3.14, 10.697, 19.524], [4.118, 0.206, 20.961], [4.115, 2.31, 22.395], [5.935, 1.266, 19.534], [2.301, 3.354, 20.952], [2.299, 5.454, 22.392], [4.117, 4.405, 19.523], [0.483, 6.5, 20.953], [0.485, 8.598, 22.397], [2.303, 7.548, 19.525], [-1.333, 9.648, 20.967], [-1.329, 11.751, 22.397], [0.483, 10.694, 19.525], [7.752, 0.209, 20.953], [7.754, 2.308, 22.395], [9.57, 1.259, 19.519], [5.934, 3.357, 20.964], [5.931, 5.456, 22.399], [7.75, 4.405, 19.526], [4.116, 6.5, 20.957], [4.117, 8.6, 22.395], [5.941, 7.552, 19.53], [2.297, 9.646, 20.962], [2.298, 11.75, 22.395], [4.112, 10.699, 19.537], [11.383, 0.21, 20.96], [11.383, 2.308, 22.397], [13.203, 1.259, 19.526], [9.565, 3.355, 20.958], [9.567, 5.454, 22.398], [11.389, 4.403, 19.538], [7.749, 6.502, 20.967], [7.754, 8.607, 22.394], [9.562, 7.544, 19.524], [5.933, 9.648, 20.958], [5.933, 11.748, 22.398], [7.747, 10.703, 19.521], [-4.23, 11.268, 16.23], [-3.822, 7.949, 16.232], [-1.161, 9.933, 16.236], [1.523, 11.924, 16.236], [-0.77, 6.611, 16.227], [1.897, 8.622, 16.228], [4.591, 10.594, 16.216], [-0.401, 3.304, 16.232], [2.284, 5.299, 16.237], [4.947, 7.284, 16.225], [7.636, 9.261, 16.232], [-0.011, -0.004, 16.236], [2.673, 1.999, 16.222], [5.352, 3.969, 16.232], [8.021, 5.964, 16.233], [5.718, 0.648, 16.22], [8.4, 2.648, 16.236], [11.071, 4.642, 16.213], [11.461, 1.325, 16.234], [-3.069, 9.719, 14.677], [-2.681, 6.407, 14.663], [-0.011, 8.391, 14.674], [2.669, 10.382, 14.669], [0.376, 5.072, 14.673], [3.043, 7.066, 14.671], [5.732, 9.046, 14.662], [0.754, 1.765, 14.675], [3.438, 3.762, 14.67], [6.11, 5.74, 14.674], [8.792, 7.727, 14.676], [-6.133, 11.038, 14.674], [3.81, 0.442, 14.662], [6.494, 2.426, 14.672], [9.161, 4.416, 14.666], [-0.389, 11.697, 14.672], [9.552, 1.105, 14.678], [12.228, 3.088, 14.668], [5.348, 12.369, 14.67], [-4.219, 11.259, 13.114], [-3.828, 7.953, 13.115], [-1.156, 9.934, 13.117], [1.524, 11.925, 13.116], [-0.766, 6.621, 13.112], [1.902, 8.615, 13.114], [4.586, 10.599, 13.109], [-0.39, 3.308, 13.115], [2.287, 5.299, 13.114], [4.96, 7.281, 13.111], [7.646, 9.268, 13.113], [-0.006, -0.001, 13.116], [2.668, 1.993, 13.112], [5.352, 3.973, 13.114], [8.022, 5.965, 13.115], [5.73, 0.658, 13.111], [8.406, 2.646, 13.115], [11.082, 4.637, 13.108], [11.464, 1.324, 13.115], [-2.295, 11.482, 10.118], [-1.912, 8.17, 10.118], [0.765, 10.157, 10.118], [3.442, 12.144, 10.118], [1.147, 6.845, 10.118], [3.824, 8.832, 10.118], [6.502, 10.82, 10.118], [1.53, 3.533, 10.118], [4.207, 5.52, 10.118], [6.884, 7.507, 10.118], [-4.972, 9.495, 10.118], [1.912, 0.221, 10.118], [4.589, 2.208, 10.118], [7.266, 4.195, 10.118], [9.944, 6.182, 10.118], [7.649, 0.883, 10.118], [10.326, 2.87, 10.118], [-1.53, 4.858, 10.118], [13.386, 1.546, 10.118], [-3.06, 9.715, 8.564], [-2.677, 6.403, 8.564], [0.0, 8.391, 8.564], [2.677, 10.378, 8.564], [0.382, 5.078, 8.564], [3.06, 7.066, 8.564], [5.737, 9.053, 8.564], [0.765, 1.766, 8.564], [3.442, 3.754, 8.564], [6.119, 5.741, 8.564], [8.796, 7.728, 8.564], [-6.119, 11.04, 8.564], [3.824, 0.442, 8.564], [6.502, 2.429, 8.564], [9.179, 4.416, 8.564], [-0.382, 11.703, 8.564], [9.561, 1.104, 8.564], [12.238, 3.091, 8.564], [5.354, 12.365, 8.564], [-2.295, 11.482, 7.0], [-1.912, 8.17, 7.0], [0.765, 10.157, 7.0], [3.442, 12.144, 7.0], [1.147, 6.845, 7.0], [3.824, 8.832, 7.0], [6.502, 10.82, 7.0], [1.53, 3.533, 7.0], [4.207, 5.52, 7.0], [6.884, 7.507, 7.0], [-4.972, 9.495, 7.0], [1.912, 0.221, 7.0], [4.589, 2.208, 7.0], [7.266, 4.195, 7.0], [9.944, 6.182, 7.0], [7.649, 0.883, 7.0], [10.326, 2.87, 7.0], [-1.53, 4.858, 7.0], [13.386, 1.546, 7.0]]}, "structure_after_dft": {"cell_A": [[14.533, 0.0, 0.0], [-7.266, 12.586, 0.0], [0.0, 0.0, 29.399]], "symbols": ["Hf", "S", "S", "Hf", "S", "S", "Hf", "S", "S", "Hf", "S", "S", "Hf", "S", "S", "Hf", "S", "S", "Hf", "S", "S", "Hf", "S", "S", "Hf", "S", "S", "Hf", "S", "S", "Hf", "S", "S", "Hf", "S", "S", "Hf", "S", "S", "Hf", "S", "S", "Hf", "S", "S", "Hf", "S", "S", "S", "S", "S", "S", "S", "S", "S", "S", "S", "S", "S", "S", "S", "S", "S", "S", "S", "S", "S", "Nb", "Nb", "Nb", "Nb", "Nb", "Nb", "Nb", "Nb", "Nb", "Nb", "Nb", "Nb", "Nb", "Nb", "Nb", "Nb", "Nb", "Nb", "Nb", "S", "S", "S", "S", "S", "S", "S", "S", "S", "S", "S", "S", "S", "S", "S", "S", "S", "S", "S", "S", "S", "S", "S", "S", "S", "S", "S", "S", "S", "S", "S", "S", "S", "S", "S", "S", "S", "S", "Nb", "Nb", "Nb", "Nb", "Nb", "Nb", "Nb", "Nb", "Nb", "Nb", "Nb", "Nb", "Nb", "Nb", "Nb", "Nb", "Nb", "Nb", "Nb", "S", "S", "S", "S", "S", "S", "S", "S", "S", "S", "S", "S", "S", "S", "S", "S", "S", "S", "S"], "positions_A": [[0.485, 0.211, 20.911], [0.485, 2.31, 22.346], [2.3, 1.253, 19.477], [-1.33, 3.357, 20.909], [-1.329, 5.456, 22.344], [0.487, 4.41, 19.468], [-3.149, 6.505, 20.91], [-3.151, 8.602, 22.346], [-1.336, 7.558, 19.474], [-4.965, 9.65, 20.904], [-4.964, 11.744, 22.345], [-3.143, 10.698, 19.472], [4.118, 0.21, 20.91], [4.117, 2.31, 22.344], [5.935, 1.265, 19.479], [2.301, 3.358, 20.906], [2.301, 5.454, 22.345], [4.115, 4.407, 19.47], [0.486, 6.504, 20.906], [0.486, 8.6, 22.347], [2.304, 7.548, 19.471], [-1.331, 9.65, 20.913], [-1.329, 11.749, 22.345], [0.485, 10.696, 19.468], [7.753, 0.211, 20.904], [7.755, 2.308, 22.344], [9.568, 1.259, 19.463], [5.935, 3.358, 20.91], [5.934, 5.454, 22.346], [7.749, 4.405, 19.467], [4.118, 6.503, 20.908], [4.119, 8.6, 22.344], [5.942, 7.555, 19.474], [2.301, 9.65, 20.909], [2.3, 11.75, 22.343], [4.114, 10.699, 19.48], [11.384, 0.212, 20.905], [11.384, 2.305, 22.343], [13.204, 1.261, 19.466], [9.568, 3.356, 20.904], [9.567, 5.453, 22.344], [11.389, 4.405, 19.481], [7.752, 6.503, 20.911], [7.754, 8.604, 22.345], [9.564, 7.55, 19.471], [5.936, 9.65, 20.909], [5.935, 11.75, 22.345], [7.752, 10.702, 19.469], [-4.213, 11.254, 16.211], [-3.831, 7.941, 16.216], [-1.163, 9.941, 16.216], [1.53, 11.939, 16.236], [-0.752, 6.614, 16.202], [1.922, 8.615, 16.194], [4.591, 10.598, 16.159], [-0.387, 3.329, 16.217], [2.292, 5.299, 16.256], [4.958, 7.29, 16.186], [7.65, 9.272, 16.238], [0.017, -0.014, 16.219], [2.678, 1.994, 16.176], [5.348, 3.958, 16.205], [8.04, 5.978, 16.211], [5.729, 0.66, 16.168], [8.423, 2.642, 16.239], [11.09, 4.642, 16.152], [11.455, 1.319, 16.227], [-3.064, 9.693, 14.65], [-2.661, 6.456, 14.641], [-0.01, 8.408, 14.653], [2.622, 10.405, 14.646], [0.423, 5.088, 14.652], [3.04, 7.013, 14.649], [5.791, 9.05, 14.643], [0.708, 1.763, 14.652], [3.411, 3.803, 14.65], [6.132, 5.72, 14.655], [8.78, 7.756, 14.651], [-6.123, 11.013, 14.65], [3.8, 0.41, 14.639], [6.548, 2.46, 14.648], [9.123, 4.386, 14.648], [-0.341, 11.678, 14.65], [9.55, 1.103, 14.654], [12.271, 3.032, 14.647], [5.376, 12.423, 14.65], [-4.209, 11.247, 13.089], [-3.839, 7.943, 13.084], [-1.16, 9.942, 13.099], [1.528, 11.941, 13.075], [-0.75, 6.62, 13.099], [1.922, 8.608, 13.109], [4.586, 10.601, 13.124], [-0.381, 3.333, 13.093], [2.291, 5.298, 13.06], [4.965, 7.286, 13.114], [7.654, 9.277, 13.068], [0.016, -0.013, 13.094], [2.672, 1.992, 13.116], [5.344, 3.963, 13.105], [8.038, 5.976, 13.102], [5.736, 0.667, 13.117], [8.425, 2.64, 13.074], [11.092, 4.637, 13.128], [11.453, 1.318, 13.086], [-2.295, 11.482, 10.181], [-1.912, 8.17, 10.181], [0.765, 10.157, 10.181], [3.442, 12.144, 10.181], [1.147, 6.845, 10.181], [3.824, 8.832, 10.181], [6.502, 10.82, 10.181], [1.53, 3.533, 10.181], [4.207, 5.52, 10.181], [6.884, 7.507, 10.181], [-4.972, 9.495, 10.181], [1.912, 0.221, 10.181], [4.589, 2.208, 10.181], [7.266, 4.195, 10.181], [9.944, 6.182, 10.181], [7.649, 0.883, 10.181], [10.326, 2.87, 10.181], [-1.53, 4.858, 10.181], [13.386, 1.546, 10.181], [-3.06, 9.715, 8.632], [-2.677, 6.403, 8.632], [0.0, 8.391, 8.632], [2.677, 10.378, 8.632], [0.382, 5.078, 8.632], [3.06, 7.066, 8.632], [5.737, 9.053, 8.632], [0.765, 1.766, 8.632], [3.442, 3.754, 8.632], [6.119, 5.741, 8.632], [8.796, 7.728, 8.632], [-6.119, 11.04, 8.632], [3.824, 0.442, 8.632], [6.502, 2.429, 8.632], [9.179, 4.416, 8.632], [-0.382, 11.703, 8.632], [9.561, 1.104, 8.632], [12.238, 3.091, 8.632], [5.354, 12.365, 8.632], [-2.295, 11.482, 7.07], [-1.912, 8.17, 7.07], [0.765, 10.157, 7.07], [3.442, 12.144, 7.07], [1.147, 6.845, 7.07], [3.824, 8.832, 7.07], [6.502, 10.82, 7.07], [1.53, 3.533, 7.07], [4.207, 5.52, 7.07], [6.884, 7.507, 7.07], [-4.972, 9.495, 7.07], [1.912, 0.221, 7.07], [4.589, 2.208, 7.07], [7.266, 4.195, 7.07], [9.944, 6.182, 7.07], [7.649, 0.883, 7.07], [10.326, 2.87, 7.07], [-1.53, 4.858, 7.07], [13.386, 1.546, 7.07]]}}], "notes_on_the_results": {"notes": ["the contact's top layer has distorted, by up to 0.07 Å, as in a charge density wave that fits this cell or by the sheet's pull, while the slab's bottom was held flat, so the barriers and the step in the vacuum level include any change that this makes in the contact"]}, "run_times": ["starting structure from the learned potential PET-MAD (162 atoms): 38 s on 16 vCPUs (AMD EPYC).", "r²SCAN+rVV10 relaxation in our DFT code (162 atoms): 2,096 s on 60 vCPUs (AMD EPYC).", "r²SCAN+rVV10 single point in our DFT code (162 atoms): 208 s on 60 vCPUs (AMD EPYC).", "r²SCAN+rVV10 single points on the whole and its two parts in our DFT code (162 atoms): 228 s on 60 vCPUs (AMD EPYC)."]}